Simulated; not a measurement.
{"formula": "BaNi4O8", "space_group": "R-3m", "property": "vacancy", "of": {"defect": "Ba vacancy", "charge": 0}, "method": {"name": "r²SCAN+U (U = 2.4 eV on Ni) supercell, relaxed in a fixed cell", "program": "dft"}, "notes": ["Those differ slightly, which adds to the error of any difference between the runs, and can by itself fail a check.", "Only the neutral defect was calculated, though in a crystal with a gap a charged one may cost less.", "The remaining notes are on the crystal's structure and ground state.", "In our tests on oxides of divalent Mn or Ni, the gap in r²SCAN with a U was mostly too narrow, by up to 1.8 eV.", "r²SCAN+U can choose the wrong magnetic order, or give one to a crystal that really has none."], "caution": "Some of these results are doubtful; see the notes after them.", "structure": {"cell": {"a": 5.674, "c": 19.099}, "sites": [["Ba", "3a", 0, 0, 0], ["Ni", "3b", 0, 0, 0.5], ["Ni", "9d", 0.5, 0, 0.5], ["O", "6c", 0, 0, 0.2168], ["O", "18h", 0.1565, 0.8435, 0.1151]], "relaxed_in": "r²SCAN+U (U = 2.4 eV on Ni)", "starting_structure": "a calculated one from the Materials Project"}, "values": {"formation_energy_with_its_atom_put_in_its_element_eV": null, "element_as": null, "change_of_net_moment_muB": null}, "ground_state": {"method": "r²SCAN+U", "program": "dft", "energy_above_hull_meV_per_atom": 48, "magnetic_order": "antiferromagnetic"}, "notes_on_the_results": {"notes": ["Another defect let the crystal relax to a form that is 5 meV per atom lower, so the crystal is unstable at 0 K.", "Its energy isn't settled. It changes the moments of atoms over 5.0 Å away by up to 1.0 μB, so the supercell has left the crystal's magnetic state. In a supercell of 78 atoms that repeats every 10.8 Å, the calculation gave 8.26 eV for the vacancy, against bcc Ba (space group Im-3m). The vacancy is set against the supercell relaxed without it, which lies 0.13 eV under the undistorted crystal. A lone vacancy's energy in this crystal may be very different, so nothing here counts as a value. A learned potential (PET-OMat) gave DFT its first guess. A further starting structure for DFT had a new bond between two of the vacancy's anions. That gave no clearly lower form."]}, "run_times": {"this_property": ["The learned potential PET-OMat, relaxations of a supercell with a vacancy (77 atoms, 1 defect position): 31 s on 16 vCPUs (Intel Xeon).", "r²SCAN+U relaxation in a fixed cell, 5 runs (12 k-points, spin-polarised): from 5.4 min (78 atoms, 11 steps) to 19 min (77 atoms, 18 steps) on 16 vCPUs (AMD EPYC), summing to 53 min.", "r²SCAN+U single point, 2 runs (26 atoms, spin-polarised): 56 s (36 k-points) and 1.9 min (144 k-points) on 4 vCPUs (Intel Xeon).", "r²SCAN+U single point (77 atoms, 48 k-points, spin-polarised): 6.2 min on 16 vCPUs (AMD EPYC).", "r²SCAN+U single point (78 atoms, 48 k-points, spin-polarised): 17 min on 32 vCPUs (AMD EPYC).", "Together these used 25 vCPU-hours.", "Its runs, timed or not, include those on the perfect crystal, but not any shared ones behind its element's energy."]}}